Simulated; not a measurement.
{"formula": "(NO)(IF5)(NO3)", "space_group": "P-1", "property": "Bader charges", "method": {"name": "r²SCAN+rVV10, with Bader's analysis of the density", "program": "our DFT code", "known_error": "In our tests on over 100 crystals, our DFT code's and VASP's mean charges of an element differed by 0.01 e in the median, and by about 0.3 e at most, in perchlorates, where our DFT code's match a calculation with all the electrons."}, "notes": ["Sites are numbered by element in the order of the structure's list, and are given only where an element's atoms differ by 0.05 e or more.", "A Bader charge is not an oxidation state: in a salt it's usually smaller, and in an alloy it also counts how the atoms share the space.", "Our own script averages the atoms' charges, and gives any maximum of the density on a bond between two like atoms of a non-metal or metalloid to those atoms.", "The values leave out spin–orbit coupling."], "caution": "The crystal's structure or ground state is in some doubt; see the notes after the results.", "values": {"mean_charges_e": {"N": 0.91, "I": 3.19, "O": -0.45, "F": -0.65}, "charges_of_unlike_sites_e": {"O1": -0.31, "O2": -0.48, "O3": -0.48, "O4": -0.51}, "mean_basin_volumes_Å3": {"N": 7.4, "I": 12.7, "O": 13.8, "F": 14.7}}, "structure": {"cell": {"a": 4.683, "b": 7.639, "c": 9.521, "alpha": 110.79, "beta": 97.34, "gamma": 89.83}, "sites": [["N", "2i", 0.0857, 0.3718, 0.3195], ["N", "2i", 0.3919, 0.7167, 0.5196], ["I", "2i", 0.4617, 0.821, 0.2081], ["O", "2i", 0.0366, 0.3312, 0.1973], ["O", "2i", 0.1971, 0.6745, 0.4066], ["O", "2i", 0.3826, 0.6434, 0.6175], ["O", "2i", 0.4099, 0.1693, 0.4683], ["F", "2i", 0.1573, 0.6505, 0.088], ["F", "2i", 0.1712, 0.0386, 0.7276], ["F", "2i", 0.3085, 1.0028, 0.1264], ["F", "2i", 0.343, 0.3924, 0.7776], ["F", "2i", 0.3944, 0.2573, 0.9745]], "relaxed_in": "r²SCAN+rVV10", "starting_structure": "a calculated one from the Materials Project"}, "ground_state": {"method": "r²SCAN+rVV10", "program": "our DFT code", "energy_above_hull_meV_per_atom": 27, "magnetic_order": "none"}, "notes_on_the_results": {"notes": ["The remaining notes are on the crystal's structure and ground state.", "In our tests on crystals of molecules, so narrow a gap in r²SCAN+rVV10 was typically 25 to 40% narrower than HSE06's, which may itself be too narrow."]}, "run_times": {"this_property": ["Our DFT code, r²SCAN+rVV10 single point with Bader charges (24 atoms, 140 k-points): 26 s on 16 vCPUs (AMD EPYC)."]}}